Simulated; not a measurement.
{"formula": "SrMg3(CO3)4", "space_group": "R32", "property": "band gap under pressure", "method": {"name": "r²SCAN, from cells of slightly less and more volume with the shape and atoms relaxed, at 0 K", "program": "dft", "known_error": "In our tests of r²SCAN on nine mostly stiff crystals without moments, the gap's dE/d ln V was on average 1.0 eV from the measured one and its dE/dP 7 meV per GPa, though a soft crystal's error per GPa can be many times that."}, "notes": ["The remaining notes are on the crystal's structure and ground state.", "The gap in r²SCAN is typically 20 to 30% too narrow, by our tests."], "values": {"gap_slope_with_pressure_meV_per_GPa": 16.8, "gap_slope_with_log_volume_eV": -1.67, "least_direct_gap_slope_with_log_volume_eV": -1.97, "hydrostatic_bulk_modulus_GPa": 99.3}, "structure": {"cell": {"a": 9.576, "c": 7.902}, "sites": [["Sr", "3a", 0, 0, 0], ["Mg", "9d", 0.5466, 0, 0], ["C", "3b", 0, 0, 0.5], ["C", "9e", 0.4517, 0, 0.5], ["O", "9e", 0.5874, 0, 0.5], ["O", "9e", 0.8654, 0, 0.5], ["O", "18f", 0.0124, 0.2131, 0.1899]], "relaxed_in": "r²SCAN", "starting_structure": "a calculated one from the Alexandria database"}, "ground_state": {"method": "r²SCAN", "program": "dft", "energy_above_hull_meV_per_atom": 13, "band_gap_eV": 5.62, "magnetic_order": "none"}, "notes_on_the_results": {"notes": ["With 2% less and more volume (steps of 0.02 in ln V), and the shape and atoms relaxed, the pressure changes by +2.08 and −1.90 GPa, which is a bulk modulus of 99.3 GPa. Each 1% of volume changes a by 0.20% and c by 0.60%.", "The r²SCAN gap changes by +32 meV when squeezed and by −35 meV when stretched, so dE/d ln V is −1.67 eV and dE/dP is 16.8 meV per GPa.", "The least direct gap changes by +38 meV when squeezed and by −40 meV when stretched, so its dE/d ln V is −1.97 eV and its dE/dP is 19.8 meV per GPa."]}, "run_times": {"this_property": ["r²SCAN relaxation in a fixed cell, 5 runs (20 atoms, 176 k-points): from 11 s (1 step) to 27 s (6 steps) on 16 vCPUs (AMD EPYC), summing to 81 s.", "r²SCAN single point with band energies, 3 runs (20 atoms, 54 k-points, bands at 33 k-points): 17 to 18 s each on 4 vCPUs (AMD EPYC), summing to 52 s.", "Together these used 25 vCPU-minutes."]}}